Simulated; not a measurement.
{"material": "Mo₂C on InAlAs₂(001)", "family": "semiconductors under one contact", "design": {"semiconductor": "InAlAs2", "face": "(001)", "contact": "Mo2C"}, "name": "Mo₂C on InAlAs₂(001)", "semiconductor": "InAlAs2", "semiconductor_face": "(001)", "contact": "Mo2C", "contact_structure": "ζ-Fe₂N type", "contact_space_group": "Pbcn", "spin": "none, so any magnetic order is left out", "terminating_element": null, "segregated_element": null, "method": "Periodic cells of alternating semiconductor and contact, each with two interfaces and its own orientation of the contact, which takes the strain. The learned potential PET-MAD chose each cell's endings and arrangement. Our DFT code then relaxed all but the semiconductor's middle in r²SCAN (PAW, 480 eV). A barrier joins r²SCAN's Fermi level to the bulk's HSE06 band edges through the electrostatic potential in that middle, with spin–orbit coupling in the valence edge. It and the interface energy are means of the cell's two interfaces. The interface energy is against the bulk semiconductor and the strained contact, whose strain energy is the learned potential's, at the chemical potentials given, which are in the middle of any range that is left free, and against the pure element for any added atoms. That with no reservoir has each cell at the potentials that favour it least, of those that the two crystals allow with the difference between the two mixed elements held as given. A relaxation has settled once its forces are under 0.12 eV/Å and the next step promises under 0.03 eV, or once they are under 0.35 eV/Å and two steps have gained under 0.03 eV.", "check_against_measurements": {"summary": "The calculated electron barriers were compared with 84 published values, for cleanly laid metals and a few silicides on 16 semiconductors, and their difference between two semiconductors under one contact was 0.42 eV off (root mean square), or 0.38 eV without two partly finished cases. Diamond, SiC, GaN and ZnO were then set aside, as their barriers had been 0.6 to 1.2 eV off in separate checks of changing the contact, and on the other eleven it was 0.30 eV off, against 0.58 eV for predicting none, with barriers that were 0.16 eV too low on average, and nearly 0.4 eV on ZnS, ZnTe and CdTe. The difference between two contacts on one III–V crystal was worse than predicting none, and so was that between two nitrides or other such compounds on Si or Ge. On Ge, counting a later comparison, six of the seven contacts that were calculated under 0.35 eV measure 0.49 to 0.60. The ordered alloys, InAs, GaSb, AlSb, AlP, BP, BAs, BeTe, CdSe, the polar faces of CdS, compound contacts on any of these but Si and Ge, hole barriers, interface energies and the effect of changing the face are unchecked.", "properties": {"electron barrier": {"bar": "missed, with an error in a change of 0.42 eV, against a bar of 0.40 and 1.50 for predicting no change, once two partly finished cases are counted", "least_change_taken_as_resolved": "0.45 eV"}}, "failed": {"a barrier's change between two contacts on one III–V crystal": "an error in a change of 0.22 eV, against a bar of 0.40 and 0.17 for predicting no change", "a barrier's change between two nitrides or other such compounds on Si or Ge": "an error in a change of 0.36 eV, against a bar of 0.40 and 0.26 for predicting no change"}}, "notes": ["with one cell, the barrier is that of the arrangement found, and another search could give a different one", "arsenic's chemical potential is against its layers as r²SCAN relaxed them, which lie much further apart than in grey arsenic", "every interface is clean and at 0 K; the search lets the outer 3 to 4 Å of each crystal mix, which for a reactive metal can take up most or all of the contact, as that may be only 11 Å thick", "the search is short and can miss the lowest arrangement, and the barriers have no image lowering or band bending", "the k-mesh is shifted to leave out the zone's centre, so states at a band's very edge aren't sampled; a negative barrier means that the Fermi level lies in the band, and its size is rough", "VASP supplied the band edges' small steps from the k-mesh to the true extrema, and the spin–orbit shift", "the two mixed elements' chemical potentials differ as the energies of formation of InAs and AlAs do, or as nearly as the contact allows", "InAlAs₂ is an ordered crystal, which stands for the alloy with equal parts"], "caution": "Some of these results are doubtful; see the notes after them.", "electron_barrier_eV": 0.58, "hole_barrier_eV": 0.78, "hse06_band_gap_eV": 1.36, "interface_energy_J_per_m2": 1.6, "interface_energy_with_no_reservoir_J_per_m2": 2.02, "values_are": "means over the cells", "cells_without_a_result": 0, "barrier_standard_error_eV": 0.45, "barrier_standard_error_is": "from the difference between a cell's two interfaces", "chemical_potentials_against_the_elements_eV": {"In": -0.37, "Al": -0.85, "As": -0.37, "Mo": -0.13, "C": -0.26}, "cells": [{"contact_face": "(001)", "contact_strains_percent": [-2.9, -6.7], "area_angstrom2": 103.6, "formula": "C40Al24As57In24Mo96", "electron_barrier_eV": 0.58, "hole_barrier_eV": 0.78, "interface_energy_J_per_m2": 1.6, "rough_electron_barriers_at_the_semiconductors_upper_and_lower_faces_from_the_field_in_its_middle_eV": [1.03, 0.13], "k_mesh": [4, 2, 1], "largest_force_eV_per_angstrom": 0.099, "relaxation_settled": true, "thickest_mixed_layer_angstrom": 0.0, "contact_atoms": 136, "contact_atoms_over_3.6_angstrom_from_the_semiconductors": 93, "structure_from_the_learned_potential": {"lattice_angstrom": [[4.156, 4.156, 0.0], [-12.467, 12.467, 0.0], [-1.988, -2.056, 41.56]], "species": ["Mo", "Mo", "Mo", "Mo", "Mo", "Mo", "Mo", "Mo", "C", "C", "C", "C", "C", "C", "C", "C", "Mo", "Mo", "Mo", "Mo", "Mo", "Mo", "Mo", "Mo", "Mo", "Mo", "Mo", "Mo", "Mo", "Mo", "Mo", "Mo", "As", "As", "As", "As", "As", "As", "As", "In", "In", "In", "In", "In", "In", "As", "As", "As", "As", "As", "As", "Al", "Al", "Al", "Al", "Al", "Al", "As", "As", "As", "As", "As", "As", "In", "In", "In", "In", "In", "In", "As", "As", "As", "As", "As", "As", "Al", "Al", "Al", "Al", "Al", "Al", "As", "As", "As", "As", "As", "As", "In", "In", "In", "In", "In", "In", "As", "As", "As", "As", "As", "As", "Al", "Al", "Al", "Al", "Al", "Al", "As", "As", "As", "As", "As", "As", "In", "In", "In", "In", "In", "In", "As", "As", "As", "As", "As", "As", "Al", "Al", "Al", "Al", "Al", "Al", "As", "As", "As", "As", "As", "As", "As", "As", "Mo", "Mo", "Mo", "Mo", "Mo", "Mo", "Mo", "Mo", "Mo", "Mo", "Mo", "Mo", "Mo", "Mo", "Mo", "Mo", "C", "C", "C", "C", "C", "C", "C", "C", "Mo", "Mo", "Mo", "Mo", "Mo", "Mo", "Mo", "Mo", "Mo", "Mo", "Mo", "Mo", "Mo", "Mo", "Mo", "Mo", "C", "C", "C", "C", "C", "C", "C", "C", "Mo", "Mo", "Mo", "Mo", "Mo", "Mo", "Mo", "Mo", "Mo", "Mo", "Mo", "Mo", "Mo", "Mo", "Mo", "Mo", "C", "C", "C", "C", "C", "C", "C", "C", "Mo", "Mo", "Mo", "Mo", "Mo", "Mo", "Mo", "Mo", "Mo", "Mo", "Mo", "Mo", "Mo", "Mo", "Mo", "Mo", "C", "C", "C", "C", "C", "C", "C", "C", "Mo", "Mo", "Mo", "Mo", "Mo", "Mo", "Mo", "Mo"], "cartesian_positions_angstrom": [[-8.801, 10.891, -16.224], [0.548, 1.549, -16.218], [-0.537, 6.78, -16.198], [-3.658, 9.929, -16.186], [2.558, 3.655, -16.198], [-6.756, 13.021, -16.194], [-5.678, 7.803, -16.15], [-2.576, 4.646, -16.151], [-8.104, 16.363, -15.268], [1.308, 6.955, -15.251], [-5.497, 9.656, -15.254], [-8.543, 12.69, -15.26], [-2.326, 6.447, -15.203], [-6.015, 6.012, -15.199], [-4.985, 13.285, -15.169], [0.79, 3.303, -15.163], [-10.398, 12.423, -14.455], [-8.351, 14.521, -14.407], [-2.108, 8.311, -14.341], [0.959, 5.147, -14.298], [-7.292, 9.39, -14.287], [-4.166, 6.213, -14.288], [-1.051, 3.028, -14.273], [-5.213, 11.465, -14.274], [0.471, 7.805, -13.558], [-4.642, 8.821, -13.559], [-0.55, 0.565, -13.535], [-7.803, 11.862, -13.514], [-1.465, 5.682, -13.49], [-2.72, 10.937, -13.485], [-9.986, 10.028, -13.464], [1.676, 2.448, -13.455], [-3.136, 7.347, -12.17], [-1.058, 9.252, -12.169], [-11.111, 12.498, -12.007], [1.661, 4.479, -11.916], [-6.475, 8.786, -11.888], [-5.917, 12.156, -11.893], [-1.875, 3.698, -11.879], [-10.286, 10.389, -10.479], [-10.363, 14.598, -10.45], [-6.325, 6.552, -10.273], [-1.984, 5.924, -10.258], [2.136, 6.122, -9.912], [-6.26, 10.479, -9.894], [-8.256, 14.54, -8.829], [-4.158, 6.24, -8.694], [0.182, 2.063, -8.589], [-8.453, 10.435, -8.568], [-4.077, 10.373, -8.529], [-0.051, 6.256, -8.536], [-4.173, 12.489, -7.212], [-8.349, 12.55, -7.295], [-0.036, 8.373, -7.247], [-4.113, 8.256, -7.242], [0.052, -0.055, -7.316], [0.021, 4.143, -7.211], [-6.272, 12.47, -5.924], [-10.386, 12.468, -5.913], [-2.074, 8.31, -5.884], [-6.216, 8.317, -5.924], [2.129, 4.152, -5.933], [-2.092, 4.153, -5.923], [-6.233, 10.389, -4.298], [-6.233, 14.545, -4.298], [-2.078, 6.233, -4.298], [-6.233, 6.233, -4.298], [2.078, 2.078, -4.298], [2.078, 6.233, -4.298], [-4.156, 10.389, -2.695], [-8.311, 10.389, -2.695], [0.0, 6.233, -2.695], [-4.156, 6.233, -2.695], [-8.311, 14.545, -2.695], [0.0, 2.078, -2.695], [-4.156, 12.467, -1.348], [-8.311, 12.467, -1.348], [0.0, 8.311, -1.348], [-4.156, 8.311, -1.348], [0.0, 0.0, -1.348], [0.0, 4.156, -1.348], [-6.233, 12.467, 0.0], [-10.389, 12.467, 0.0], [-2.078, 8.311, 0.0], [-6.233, 8.311, 0.0], [2.078, 4.156, 0.0], [-2.078, 4.156, 0.0], [-6.233, 10.389, 1.603], [-6.233, 14.545, 1.603], [-2.078, 6.233, 1.603], [-6.233, 6.233, 1.603], [2.078, 2.078, 1.603], [2.078, 6.233, 1.603], [-4.156, 10.389, 3.206], [-8.311, 10.389, 3.206], [0.0, 6.233, 3.206], [-4.156, 6.233, 3.206], [-8.311, 14.545, 3.206], [0.0, 2.078, 3.206], [-4.156, 12.467, 4.554], [-8.311, 12.467, 4.554], [0.0, 8.311, 4.554], [-4.156, 8.311, 4.554], [0.0, 0.0, 4.554], [0.0, 4.156, 4.554], [-6.248, 12.513, 5.887], [-10.405, 12.505, 5.931], [-2.087, 8.369, 5.924], [-6.213, 8.268, 5.886], [2.099, 4.094, 5.889], [-2.09, 4.194, 5.887], [-1.91, 2.066, 7.4], [-6.076, 10.395, 7.404], [-2.115, 6.287, 7.506], [-6.28, 14.585, 7.536], [-2.186, 10.421, 7.609], [1.968, 2.085, 7.617], [0.092, 6.08, 8.902], [-8.22, 10.227, 8.914], [-4.182, 6.104, 9.204], [-8.364, 14.365, 9.226], [-4.214, 10.209, 9.208], [-0.065, 1.903, 9.227], [-3.825, 3.926, 10.213], [-8.106, 12.193, 10.304], [-4.16, 12.37, 10.295], [0.039, 4.071, 10.305], [-4.452, 7.12, 11.428], [-8.837, 15.168, 11.51], [2.019, 4.55, 11.735], [-6.35, 8.629, 11.777], [-6.158, 12.221, 11.884], [-1.955, 4.024, 11.895], [-3.076, 9.277, 12.05], [-11.177, 13.737, 12.078], [-9.458, 11.214, 12.113], [-0.933, 7.308, 12.138], [0.072, 3.984, 13.462], [-8.264, 8.478, 13.482], [1.993, 6.25, 13.553], [-6.024, 10.391, 13.565], [-5.164, 5.295, 13.58], [-11.407, 11.551, 13.603], [-2.993, 7.176, 13.609], [-9.148, 13.451, 13.62], [2.633, 3.659, 14.267], [-5.673, 7.771, 14.281], [-6.693, 12.996, 14.354], [-2.51, 4.677, 14.362], [-3.62, 9.884, 14.455], [0.579, 1.577, 14.492], [-8.734, 10.864, 14.496], [-0.419, 6.746, 14.506], [-7.472, 7.608, 15.236], [-0.675, 4.85, 15.239], [-10.013, 14.319, 15.279], [-1.296, 1.276, 15.274], [-3.862, 8.028, 15.285], [-4.345, 4.456, 15.299], [-10.6, 10.655, 15.308], [-6.874, 11.182, 15.301], [-2.017, 8.364, 16.235], [-10.263, 12.484, 16.247], [-0.962, 3.099, 16.254], [-7.13, 9.365, 16.27], [1.088, 5.209, 16.277], [-8.238, 14.62, 16.281], [-5.098, 11.514, 16.276], [-4.034, 6.238, 16.28], [-3.572, 3.605, 17.1], [-6.674, 6.751, 17.082], [-9.777, 9.864, 17.114], [-0.445, 0.497, 17.099], [-1.517, 5.72, 17.085], [-4.625, 8.855, 17.095], [-7.727, 11.968, 17.105], [1.596, 2.602, 17.096], [-1.234, 7.542, 18.049], [-4.319, 10.666, 18.063], [-7.444, 13.783, 18.066], [1.897, 4.411, 18.068], [-1.753, 3.912, 18.058], [-4.867, 7.037, 18.063], [-7.956, 10.153, 18.067], [-11.089, 13.26, 18.056], [-2.044, 2.088, 19.001], [-5.156, 5.207, 19.005], [-8.254, 8.329, 19.015], [-11.382, 11.446, 19.017], [0.066, 4.134, 19.009], [-3.044, 7.246, 19.013], [-6.143, 10.374, 19.019], [-9.271, 13.486, 19.012], [-0.414, 6.77, 19.856], [-3.516, 9.884, 19.863], [-6.631, 13.003, 19.862], [2.709, 3.655, 19.862], [-2.525, 4.724, 19.862], [-5.628, 7.842, 19.868], [-8.743, 10.963, 19.863], [0.594, 1.612, 19.854], [-4.344, 4.428, 20.817], [-7.445, 7.541, 20.822], [-10.563, 10.662, 20.812], [-1.226, 1.318, 20.809], [-0.711, 4.952, 20.816], [-3.813, 8.062, 20.822], [-6.924, 11.182, 20.818], [-10.055, 14.298, 20.807], [1.111, 5.247, 21.763], [-1.998, 8.357, 21.781], [-5.105, 11.476, 21.774], [-8.23, 14.596, 21.755], [-0.933, 3.136, 21.768], [-4.045, 6.247, 21.78], [-7.153, 9.365, 21.772], [-10.279, 12.486, 21.759], [-3.564, 3.611, 22.622], [-6.672, 6.727, 22.631], [-9.781, 9.854, 22.608], [-0.445, 0.503, 22.612], [-1.522, 5.729, 22.632], [-4.636, 8.845, 22.622], [-7.742, 11.965, 22.614], [1.602, 2.619, 22.602], [-1.216, 7.541, 23.595], [-4.333, 10.652, 23.585], [-7.446, 13.787, 23.545], [1.891, 4.442, 23.558], [-1.746, 3.897, 23.571], [-4.852, 7.031, 23.584], [-7.954, 10.154, 23.566], [-11.091, 13.274, 23.554], [-2.024, 2.083, 24.552], [-5.131, 5.207, 24.535], [-8.257, 8.334, 24.501], [-11.364, 11.45, 24.498], [0.075, 4.127, 24.518], [-3.042, 7.271, 24.544], [-6.149, 10.392, 24.555], [-9.269, 13.499, 24.501]]}, "structure_relaxed_in_r2scan": {"lattice_angstrom": [[4.156, 4.156, 0.0], [-12.467, 12.467, 0.0], [-1.949, -2.046, 41.496]], "species": ["Mo", "Mo", "Mo", "Mo", "Mo", "Mo", "Mo", "Mo", "C", "C", "C", "C", "C", "C", "C", "C", "Mo", "Mo", "Mo", "Mo", "Mo", "Mo", "Mo", "Mo", "Mo", "Mo", "Mo", "Mo", "Mo", "Mo", "Mo", "Mo", "As", "As", "As", "As", "As", "As", "As", "In", "In", "In", "In", "In", "In", "As", "As", "As", "As", "As", "As", "Al", "Al", "Al", "Al", "Al", "Al", "As", "As", "As", "As", "As", "As", "In", "In", "In", "In", "In", "In", "As", "As", "As", "As", "As", "As", "Al", "Al", "Al", "Al", "Al", "Al", "As", "As", "As", "As", "As", "As", "In", "In", "In", "In", "In", "In", "As", "As", "As", "As", "As", "As", "Al", "Al", "Al", "Al", "Al", "Al", "As", "As", "As", "As", "As", "As", "In", "In", "In", "In", "In", "In", "As", "As", "As", "As", "As", "As", "Al", "Al", "Al", "Al", "Al", "Al", "As", "As", "As", "As", "As", "As", "As", "As", "Mo", "Mo", "Mo", "Mo", "Mo", "Mo", "Mo", "Mo", "Mo", "Mo", "Mo", "Mo", "Mo", "Mo", "Mo", "Mo", "C", "C", "C", "C", "C", "C", "C", "C", "Mo", "Mo", "Mo", "Mo", "Mo", "Mo", "Mo", "Mo", "Mo", "Mo", "Mo", "Mo", "Mo", "Mo", "Mo", "Mo", "C", "C", "C", "C", "C", "C", "C", "C", "Mo", "Mo", "Mo", "Mo", "Mo", "Mo", "Mo", "Mo", "Mo", "Mo", "Mo", "Mo", "Mo", "Mo", "Mo", "Mo", "C", "C", "C", "C", "C", "C", "C", "C", "Mo", "Mo", "Mo", "Mo", "Mo", "Mo", "Mo", "Mo", "Mo", "Mo", "Mo", "Mo", "Mo", "Mo", "Mo", "Mo", "C", "C", "C", "C", "C", "C", "C", "C", "Mo", "Mo", "Mo", "Mo", "Mo", "Mo", "Mo", "Mo"], "cartesian_positions_angstrom": [[-8.84, 10.888, -16.247], [0.53, 1.54, -16.238], [-0.571, 6.77, -16.177], [-3.71, 9.923, -16.188], [2.535, 3.661, -16.221], [-6.803, 13.021, -16.213], [-5.725, 7.793, -16.147], [-2.589, 4.627, -16.162], [-8.135, 16.377, -15.275], [1.261, 6.933, -15.228], [-5.55, 9.646, -15.234], [-8.58, 12.661, -15.26], [-2.373, 6.42, -15.184], [-6.078, 6.004, -15.184], [-5.043, 13.299, -15.164], [0.786, 3.278, -15.154], [-10.429, 12.409, -14.476], [-8.385, 14.512, -14.446], [-2.169, 8.296, -14.346], [0.944, 5.114, -14.281], [-7.35, 9.382, -14.289], [-4.223, 6.173, -14.294], [-1.076, 2.996, -14.31], [-5.289, 11.484, -14.288], [0.435, 7.839, -13.567], [-4.675, 8.808, -13.572], [-0.585, 0.58, -13.554], [-7.802, 11.85, -13.518], [-1.47, 5.67, -13.5], [-2.78, 10.965, -13.496], [-10.068, 10.084, -13.464], [1.732, 2.416, -13.48], [-3.185, 7.364, -12.156], [-1.153, 9.169, -12.138], [-11.114, 12.531, -12.009], [1.663, 4.42, -11.882], [-6.496, 8.803, -11.878], [-5.94, 12.206, -11.864], [-1.879, 3.634, -11.92], [-10.221, 10.432, -10.466], [-10.326, 14.593, -10.422], [-6.307, 6.583, -10.253], [-1.905, 5.906, -10.322], [2.146, 6.111, -9.911], [-6.221, 10.487, -9.892], [-8.216, 14.543, -8.803], [-4.104, 6.228, -8.711], [0.188, 2.065, -8.582], [-8.407, 10.426, -8.542], [-4.058, 10.373, -8.502], [-0.031, 6.245, -8.519], [-4.154, 12.481, -7.196], [-8.332, 12.546, -7.285], [-0.023, 8.377, -7.252], [-4.09, 8.232, -7.247], [0.058, -0.048, -7.308], [0.024, 4.136, -7.207], [-6.26, 12.473, -5.917], [-10.377, 12.469, -5.909], [-2.059, 8.312, -5.882], [-6.196, 8.315, -5.92], [2.135, 4.15, -5.927], [-2.084, 4.152, -5.917], [-6.233, 10.389, -4.298], [-6.233, 14.545, -4.298], [-2.078, 6.233, -4.298], [-6.233, 6.233, -4.298], [2.078, 2.078, -4.298], [2.078, 6.233, -4.298], [-4.156, 10.389, -2.695], [-8.311, 10.389, -2.695], [0.0, 6.233, -2.695], [-4.156, 6.233, -2.695], [-8.311, 14.545, -2.695], [0.0, 2.078, -2.695], [-4.156, 12.467, -1.348], [-8.311, 12.467, -1.348], [0.0, 8.311, -1.348], [-4.156, 8.311, -1.348], [0.0, 0.0, -1.348], [0.0, 4.156, -1.348], [-6.233, 12.467, 0.0], [-10.389, 12.467, 0.0], [-2.078, 8.311, 0.0], [-6.233, 8.311, 0.0], [2.078, 4.156, 0.0], [-2.078, 4.156, 0.0], [-6.233, 10.389, 1.603], [-6.233, 14.545, 1.603], [-2.078, 6.233, 1.603], [-6.233, 6.233, 1.603], [2.078, 2.078, 1.603], [2.078, 6.233, 1.603], [-4.156, 10.389, 3.206], [-8.311, 10.389, 3.206], [0.0, 6.233, 3.206], [-4.156, 6.233, 3.206], [-8.311, 14.545, 3.206], [0.0, 2.078, 3.206], [-4.156, 12.467, 4.554], [-8.311, 12.467, 4.554], [0.0, 8.311, 4.554], [-4.156, 8.311, 4.554], [0.0, 0.0, 4.554], [0.0, 4.156, 4.554], [-6.251, 12.519, 5.883], [-10.4, 12.5, 5.927], [-2.086, 8.366, 5.919], [-6.216, 8.271, 5.882], [2.099, 4.104, 5.882], [-2.09, 4.21, 5.879], [-1.893, 2.081, 7.387], [-6.08, 10.397, 7.402], [-2.103, 6.29, 7.513], [-6.284, 14.58, 7.542], [-2.184, 10.417, 7.608], [1.985, 2.088, 7.61], [0.108, 6.078, 8.892], [-8.229, 10.211, 8.92], [-4.177, 6.118, 9.198], [-8.357, 14.386, 9.242], [-4.22, 10.188, 9.208], [-0.049, 1.885, 9.21], [-3.793, 3.932, 10.189], [-8.087, 12.191, 10.286], [-4.171, 12.351, 10.326], [0.065, 4.059, 10.305], [-4.511, 6.995, 11.498], [-8.797, 15.218, 11.547], [2.003, 4.59, 11.771], [-6.379, 8.598, 11.826], [-6.182, 12.225, 11.922], [-1.918, 4.092, 11.903], [-3.127, 9.322, 12.056], [-11.211, 13.847, 12.096], [-9.456, 11.295, 12.128], [-0.893, 7.375, 12.141], [0.109, 3.928, 13.501], [-8.288, 8.508, 13.529], [1.964, 6.308, 13.572], [-5.973, 10.371, 13.594], [-5.18, 5.295, 13.63], [-11.396, 11.594, 13.626], [-2.964, 7.183, 13.615], [-9.124, 13.47, 13.637], [2.612, 3.667, 14.301], [-5.674, 7.786, 14.323], [-6.692, 12.996, 14.398], [-2.506, 4.683, 14.388], [-3.633, 9.878, 14.487], [0.578, 1.585, 14.528], [-8.738, 10.851, 14.501], [-0.399, 6.746, 14.507], [-7.482, 7.611, 15.248], [-0.684, 4.844, 15.248], [-9.996, 14.308, 15.292], [-1.316, 1.29, 15.27], [-3.84, 8.008, 15.296], [-4.354, 4.455, 15.32], [-10.609, 10.674, 15.314], [-6.862, 11.164, 15.295], [-2.021, 8.378, 16.29], [-10.236, 12.482, 16.286], [-0.951, 3.095, 16.299], [-7.12, 9.368, 16.293], [1.078, 5.216, 16.297], [-8.233, 14.63, 16.308], [-5.097, 11.524, 16.311], [-4.035, 6.236, 16.304], [-3.562, 3.593, 17.122], [-6.67, 6.743, 17.095], [-9.776, 9.852, 17.13], [-0.447, 0.497, 17.101], [-1.522, 5.72, 17.092], [-4.637, 8.849, 17.114], [-7.724, 11.969, 17.106], [1.588, 2.611, 17.108], [-1.222, 7.554, 18.05], [-4.304, 10.675, 18.064], [-7.433, 13.799, 18.059], [1.909, 4.433, 18.065], [-1.739, 3.935, 18.069], [-4.85, 7.045, 18.064], [-7.943, 10.164, 18.058], [-11.078, 13.27, 18.046], [-2.052, 2.097, 19.001], [-5.162, 5.212, 19.013], [-8.262, 8.334, 19.027], [-11.382, 11.453, 19.013], [0.072, 4.123, 19.011], [-3.035, 7.238, 19.021], [-6.132, 10.366, 19.024], [-9.263, 13.481, 19.008], [-0.428, 6.757, 19.85], [-3.528, 9.868, 19.853], [-6.637, 12.99, 19.842], [2.7, 3.646, 19.84], [-2.541, 4.716, 19.858], [-5.637, 7.83, 19.852], [-8.752, 10.949, 19.84], [0.58, 1.602, 19.829], [-4.367, 4.406, 20.803], [-7.467, 7.517, 20.802], [-10.59, 10.644, 20.779], [-1.247, 1.3, 20.778], [-0.731, 4.931, 20.795], [-3.835, 8.033, 20.807], [-6.946, 11.156, 20.793], [-10.073, 14.28, 20.772], [1.101, 5.239, 21.73], [-2.014, 8.339, 21.761], [-5.121, 11.46, 21.747], [-8.24, 14.584, 21.726], [-0.953, 3.126, 21.74], [-4.062, 6.23, 21.77], [-7.16, 9.345, 21.746], [-10.292, 12.478, 21.714], [-3.556, 3.609, 22.584], [-6.669, 6.727, 22.595], [-9.768, 9.854, 22.547], [-0.438, 0.505, 22.549], [-1.518, 5.738, 22.595], [-4.632, 8.848, 22.592], [-7.748, 11.966, 22.552], [1.605, 2.635, 22.535], [-1.204, 7.556, 23.567], [-4.315, 10.662, 23.553], [-7.426, 13.798, 23.49], [1.903, 4.468, 23.512], [-1.73, 3.913, 23.544], [-4.841, 7.042, 23.562], [-7.938, 10.172, 23.518], [-11.086, 13.3, 23.502], [-2.02, 2.088, 24.509], [-5.146, 5.207, 24.496], [-8.272, 8.344, 24.451], [-11.36, 11.456, 24.417], [0.088, 4.123, 24.465], [-3.038, 7.253, 24.514], [-6.146, 10.394, 24.501], [-9.265, 13.504, 24.416]]}}], "notes_on_the_results": {"notes": ["in cell 1 the two interfaces together are rich in the semiconductor's anions, as the search could choose among a face's endings and add atoms; a real contact with fewer to draw on could have another barrier", "the search could add or remove atoms at the chemical potentials given, as if from a reservoir, and the interface energy includes what that gained; had the two crystals been their only source, with pure elements left over or the alloy's proportions shifted, the same cells would give 2.02 J/m², or less if those elements reacted in turn", "along (001) this ordered alloy is a stack of pure planes, and the search tried only three of each face's four endings, so which parent compound's layer meets the contact, and a surplus of up to a plane, may come from that limit or from only a slight preference"]}, "run_times": ["structure search with the learned potential PET-MAD (241 atoms): 1,973 s on 16 vCPUs (AMD EPYC).", "r²SCAN relaxation in our DFT code (241 atoms): 439 s on 60 vCPUs (AMD EPYC).", "r²SCAN single point in our DFT code (241 atoms): 512 s on 60 vCPUs (AMD EPYC)."]}